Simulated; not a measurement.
{"defect": "interstitial O", "place": "5.4 Å into the Al₀.₂₅Ga₀.₇₅N from interface 2, the N face, (000-1), of Al₀.₂₅Ga₀.₇₅N under Al₂O₃", "stack": "Al₂O₃ on Al₀.₂₅Ga₀.₇₅N(0001)", "series": ["interstitial O in a stack of Al₂O₃ on Al₀.₂₅Ga₀.₇₅N(0001), by its depth at interface 1, the Ga face, (0001), of Al₀.₂₅Ga₀.₇₅N under Al₂O₃"], "model": "The clean cell has 285 atoms and is 11.5 × 11.5 Å in the plane. It repeats 13 Å of Al₀.₂₅Ga₀.₇₅N and 11 Å of amorphous Al₂O₃, with no vacuum. The cell is a periodic stack of 13 Å of Al₀.₂₅Ga₀.₇₅N(0001), at GaN's r²SCAN lattice in the plane, and 11 Å of amorphous Al₂O₃, of about 3.2 g/cm³. The alloy's Al atoms lie at random, while its band edges are those of an ordered crystal. The channel's two faces have 12 N–Al, 10 Ga–O, 4 Al–O, 3 N–H and 1 Ga–H bonds. The film has just enough oxygen to close every shell. The learned potentials NEP89 and PET-MAD melted the film and cooled it over about 110 ps, with restraints that kept the faces' chosen bonds, the layers and a small dipole, and hindered its crystallising. It was chosen from several such quenches for a clean gap and a weak field in the channel, in r²SCAN, as Al₂O₃ on GaN(0001), whose elements were then changed. r²SCAN made and undid 24 defects in it, to let it settle, and relaxed its atoms and its period. A real interface has many local structures, and this is only one model. The disorder of so small a cell leaves a built-in field of about 0.6 V/nm in the film, in HSE06, which shifts its levels with depth. The Al₂O₃ has partly ordered, following the crystal, with its O in five planes, so it is no true glass, though its band edges are taken as the glass's.", "method": "Plane-wave PAW DFT in our DFT code, with waves that fade out about a cutoff of 510 eV and end at 561, the one k-point (¼, ¼, ¼) and 0.01 eV of Gaussian smearing. The meta-GGA r²SCAN and the screened hybrid HSE06 each relaxed all the atoms, at a fixed lattice. The learned potential PET-MAD, which knows no charge, relaxed 80 starts near this site and proposed 32 forms. Rough neutral single points, and then the relaxed states' orbitals, suggested which charges could be stable with the Fermi level between about -0.2 and 4.0 eV on HSE06's scale below. No charge past ±4 was tried, nor past ±2 in a cell that differs from the clean one only by an O atom or an added H. r²SCAN relaxed the likeliest forms, and some that were built by rule, with the charge +2, +1 or 0. In each charge that it held, it also relaxed any new form among the lowest two that another learned potential found from those forms and 32 or more distortions. That search had two rounds, whose starts and forms are counted together, repeats included. The second had more and other distortions, and handed up to twice as many forms to r²SCAN. HSE06 relaxed the lowest of them and further starts, with the charge +2, +1 or 0. Each charge's lowest state was then solved again, in every functional, with a free spin and a search for lower electronic states. A charge counts only if it stays at the defect. Its periodic images are removed by this study's own solution of Komsa and Pasquarello's model, with a Gaussian charge and a fitted dipole between layers of calculated permittivity, lined up at the far atoms. As a check, HSE06 relaxed each state again in a cell of twice the area, without that search. A layer's band edges are calculated apart, in the same functional on a k-mesh, and lined up by the potential at its inner atoms. They are the bulk material's, and lack a thin layer's confinement, though a monolayer's are those of the lone sheet. A crystal's have r²SCAN's shift from spin–orbit coupling, which nothing else has, and a glass's lie in the tails of its bands. No energy has vibrations or temperature.", "known_errors": "Against 10 measured levels of dangling bonds at Si and SiC under SiO₂, HSE06 was 0.58 eV off on average (28% of the gap). That failed our check, as it did no better between like cases than predicting no change. On Si its +1/0 levels were on average 0.31 eV too low (28%), and its 0/−1 levels 0.13 eV too high (12%). On SiC those of a C adatom over a second-layer C, which may not be the measured centre, were 2.01 eV too high (62%). On the hollow site, which was tried afterwards, its +1/0 level was 0.43 eV too low (13%), and its 0/−1 level 0.92 eV too high (28%). Against 46 measured levels of main-group defects in bulk crystals, placed in the middle of such stacks' channels, HSE06 gave a value for 43, and was 0.13 eV off on average (7% of the gap). That missed our marks, but beat predicting no change between like cases. Against 24 measured levels of transition metals placed likewise, HSE06 was 0.18 eV off on average (13% of the gap). That passed our check. Against 9 measured levels in insulators, which are less surely assigned, HSE06 gave a value for 7, and was 0.54 eV off on average (8% of the insulator's calculated gap), mostly too low. That missed our marks, but beat predicting no change between like cases. Against 36 measured valence offsets at insulators, HSE06 was 0.73 eV off on average (36% of their size), mostly too low. That missed our marks, but beat predicting no change between like cases. HSE06's isotropic hyperfine couplings were a median of 22% from 9 measured ones. That missed our marks, but beat predicting no change between like cases. This stack's HSE06 barrier for holes from Al₀.₂₅Ga₀.₇₅N into amorphous Al₂O₃, at its (0001) face, is 0.77 eV (77%) under the median of 2 laboratories' measurements. This stack's HSE06 barrier for electrons from Al₀.₂₅Ga₀.₇₅N into amorphous Al₂O₃, at its (0001) face, is 0.64 eV (30%) under one laboratory's measurement. A 4×4 k-mesh moved r²SCAN's formation energies of seven defects by up to 0.03 eV (about 1%) in a stack on Si that is 12 Å wide, and a Si vacancy's by 0.18 eV (about 5%) in one of 11 Å. The search for forms had one round unless the method says two, and it can miss a lower one, above all in a glass. After one round, a harder search put some charge over 0.1 eV lower in r²SCAN in 18 of 70 random defects, by 0.55 eV on average (19% of those formation energies) and up to 1.3. After two, a third round did so in 8 of 50 others, by 0.47 eV on average (23% of those formation energies) and up to 1.0. A state with fewer than two unpaired electrons had our DFT code's light search for lower electronic states, and its standard one lowered none of 180 such states. In 139 defects, VASP's r²SCAN levels on the same structures differed by 0.02 eV on average (0.8% of the first layer's HSE06 gap).", "notes": ["In HSE06 these atoms have left their sites in the clean stack, by up to 2.7 Å: in charge +2 and +1, N62. The energies and levels of such a charge include that rearrangement.", "In HSE06's charge +2 and +1 the added atom has pushed one of the stack's own over 2 Å away. The place given is the added atom's, and the trap may lie several Å from it."], "conventions": "Edges, levels and orbitals count from each functional's own valence edge of Al₀.₂₅Ga₀.₇₅N, where that layer comes nearest to the defect. A formation energy has the Fermi level there, and exchanges atoms with O₂ molecules. Atoms keep their numbers in the clean stack. The near atoms' places count from the defect's centre, with z across the layers. Each is at its periodic image nearest that, so a bond may cross the cell's edge. An IAO charge is an atom's charge in our DFT code's intrinsic atomic orbitals. A distortion includes any shift of whole layers against each other, which so small a cell can exaggerate.", "band_edges_eV": {"HSE06": {"Al₀.₂₅Ga₀.₇₅N": {"valence": 0.0, "conduction": 3.71}, "amorphous Al₂O₃": {"valence": -1.05, "conduction": 4.39}}, "HISS": {"Al₀.₂₅Ga₀.₇₅N": {"valence": 0.0, "conduction": 4.6}, "amorphous Al₂O₃": {"valence": -1.27, "conduction": 5.24}}, "TASK": {"Al₀.₂₅Ga₀.₇₅N": {"valence": 0.0, "conduction": 3.67}, "amorphous Al₂O₃": {"valence": -0.87, "conduction": 5.25}}, "r²SCAN": {"Al₀.₂₅Ga₀.₇₅N": {"valence": 0.0, "conduction": 2.89}, "amorphous Al₂O₃": {"valence": -0.77, "conduction": 3.6}}, "G₀W₀ from HSE06, in the bulk crystal, on HSE06's scale, with no like correction to the defect's levels": {"known_error": "G₀W₀'s edges aren't shown to be better than the hybrids'. It has no vertex terms or vibrations, its gap of Si is 1.41 eV, or 26% over the 1.12 measured at room temperature, and a start from r²SCAN made seven crystals' gaps 6 to 15% narrower.", "Al₀.₂₅Ga₀.₇₅N": {"valence": -0.83, "conduction": 3.65}}}, "lowest held charges as the Fermi level rises through the gap of Al₀.₂₅Ga₀.₇₅N": {"HSE06": ["+2", "0"], "HISS": ["+2", "0"], "TASK": ["+2", "0"], "r²SCAN": ["+2", "0"]}, "charge_transition_levels": [{"charges": "+2/+1", "eV": {"HSE06": 1.48, "HISS": 1.88, "TASK": 1.07, "r²SCAN": 0.97}, "against Al₀.₂₅Ga₀.₇₅N": {"in the gap": ["HSE06", "HISS", "TASK", "r²SCAN"]}, "in_HSE06": {"both_charges_can_be_the_lowest": false, "mass_weighted_distortion_angstrom_root_u": 3.4, "note": "The two charges differ in their bonds, so the distortion and any relaxation energy include that rebonding, which may have a barrier.", "from the edges of Al₀.₂₅Ga₀.₇₅N, eV": {"over_valence": 1.48, "under_conduction": 2.24}, "from the edges of amorphous Al₂O₃, eV": {"over_valence": 2.53, "under_conduction": 2.91}, "at the fixed atoms of charge +2": {"vertical_level_eV": 2.52, "relaxation_energy_eV": 1.04}, "at the fixed atoms of charge +1": {"vertical_level_eV": -0.01, "relaxation_energy_eV": 1.49}, "eV in a cell of twice the area": 1.46}}, {"charges": "+2/0", "eV": {"HSE06": 1.38, "HISS": 1.79, "TASK": 0.97, "r²SCAN": 0.87}, "against Al₀.₂₅Ga₀.₇₅N": {"in the gap": ["HSE06", "HISS", "TASK", "r²SCAN"]}, "in_HSE06": {"both_charges_can_be_the_lowest": true, "mass_weighted_distortion_angstrom_root_u": 13.9, "note": "The two charges differ in their bonds, so the distortion and any relaxation energy include that rebonding, which may have a barrier.", "from the edges of Al₀.₂₅Ga₀.₇₅N, eV": {"over_valence": 1.38, "under_conduction": 2.34}, "from the edges of amorphous Al₂O₃, eV": {"over_valence": 2.42, "under_conduction": 3.01}, "eV in a cell of twice the area": 1.37}}, {"charges": "+1/0", "eV": {"HSE06": 1.28, "HISS": 1.71, "TASK": 0.87, "r²SCAN": 0.76}, "against Al₀.₂₅Ga₀.₇₅N": {"in the gap": ["HSE06", "HISS", "TASK", "r²SCAN"]}, "in_HSE06": {"both_charges_can_be_the_lowest": false, "mass_weighted_distortion_angstrom_root_u": 13.4, "note": "The two charges differ in their bonds, so the distortion and any relaxation energy include that rebonding, which may have a barrier.", "from the edges of Al₀.₂₅Ga₀.₇₅N, eV": {"over_valence": 1.28, "under_conduction": 2.44}, "from the edges of amorphous Al₂O₃, eV": {"over_valence": 2.32, "under_conduction": 3.12}, "at the fixed atoms of charge +1": {"vertical_level_eV": 3.0, "relaxation_energy_eV": 1.72}, "eV in a cell of twice the area": 1.28}}], "U = E(q+1) + E(q−1) − 2E(q), in eV, by q": {"+1": {"HSE06": -0.2, "HISS": -0.17, "TASK": -0.2, "r²SCAN": -0.21}}, "charge_states": [{"charge": "+2", "formation_energy_eV": {"HSE06": -1.76, "HISS": -2.76, "r²SCAN": -0.82}, "in_HSE06": {"net_spin_moment_mu_B": 2, "atoms": [{"atom": "O286", "bonds_angstrom": {"Al47": 1.859, "Al83": 1.912, "Ga77": 2.1, "Ga80": 2.159}, "bond_angles_degrees": [106.7, 107.8, 109.3, 109.4, 110.7, 113.0], "iao_charge": -0.78}, {"atom": "N35", "bonds_angstrom": {"N62": 1.267, "Al20": 1.946, "Ga52": 2.014}, "bond_angles_degrees": [104.5, 122.6, 132.9], "iao_charge": -0.28, "iao_charge_in_the_clean_stack": -1.01}, {"atom": "N62", "bonds_angstrom": {"N35": 1.267, "Al47": 1.898, "Al51": 1.927}, "bond_angles_degrees": [110.7, 111.5, 136.9], "iao_charge": -0.4, "iao_charge_in_the_clean_stack": -0.96}, {"atom": "Al47", "bonds_angstrom": {"N38": 1.826, "N32": 1.845, "O286": 1.859, "N62": 1.898}, "bond_angles_degrees": [96.6, 98.4, 114.4, 114.5, 114.6, 115.5], "iao_charge": 1.15, "iao_charge_in_the_clean_stack": 1.07}, {"atom": "Al51", "bonds_angstrom": {"N42": 1.849, "N66": 1.854, "N39": 1.86, "N62": 1.927}, "bond_angles_degrees": [96.4, 97.6, 113.0, 115.3, 115.4, 116.6], "iao_charge": 1.11, "iao_charge_in_the_clean_stack": 1.08}, {"atom": "Ga77", "bonds_angstrom": {"N61": 1.911, "N63": 1.915, "N92": 1.917, "O286": 2.1}, "bond_angles_degrees": [103.1, 106.7, 107.4, 112.3, 113.2, 113.2], "iao_charge": 0.9, "iao_charge_in_the_clean_stack": 0.85}, {"atom": "Ga80", "bonds_angstrom": {"N95": 1.909, "N66": 1.919, "N67": 1.923, "O286": 2.159}, "bond_angles_degrees": [102.5, 108.4, 108.7, 111.1, 111.6, 113.9], "iao_charge": 0.91, "iao_charge_in_the_clean_stack": 0.85}, {"atom": "Al83", "bonds_angstrom": {"N98": 1.86, "N65": 1.866, "N69": 1.876, "O286": 1.912}, "bond_angles_degrees": [105.1, 107.5, 108.8, 111.2, 111.8, 112.1], "iao_charge": 1.13, "iao_charge_in_the_clean_stack": 1.08}], "new_bonds_angstrom": {"N35–N62": 1.27, "Al47–O286": 1.86, "Al51–N62": 1.93, "Ga77–O286": 2.1, "Ga80–O286": 2.16, "Al83–O286": 1.91}, "broken_bonds_angstrom": {"N35–Al47": 2.63, "N35–Al51": 2.67, "N62–Ga77": 4.43, "N62–Ga80": 2.87, "N62–Al83": 4.03}, "largest_move_of_a_host_atom_angstrom": {"within 5 Å": 2.72, "beyond": 0.42}, "hirshfeld_spins": {"N35": 0.81, "N62": 0.69}, "hyperfine_couplings_MHz": [{"atom": "Al47", "isotope": "Al-27", "isotropic": 34.6, "principal_values": [30.1, 30.3, 43.6]}, {"atom": "N35", "isotope": "N-14", "isotropic": 14.2, "principal_values": [-11.2, 12.9, 41.0]}, {"atom": "Ga52", "isotope": "Ga-69", "isotropic": 18.8, "principal_values": [8.6, 8.7, 39.2]}, {"atom": "N62", "isotope": "N-14", "isotropic": 10.7, "principal_values": [-10.6, 8.5, 34.2]}], "localised_orbitals": [{"eV": -0.68, "spin": "up", "filling": 1.0, "share_on_the_near_atoms": 0.28, "largest_shares": {"N62": 0.19, "N35": 0.15, "N7": 0.05, "N40": 0.05}}], "included_correction_for_periodic_images_eV": 0.44, "near_atoms_angstrom": {"O286": [0.09, 0.46, 0.74], "Al47": [-0.04, 0.44, -1.12], "Al83": [-0.27, -1.29, 1.42], "N38": [-0.3, -1.22, -1.83], "N62": [1.82, 0.61, -1.46], "Ga80": [2.06, 1.08, 1.36], "Ga77": [-1.25, 1.91, 1.46], "N65": [-1.97, -1.72, 0.78], "N69": [1.05, -2.44, 0.74], "N32": [-1.08, 1.79, -1.83], "Ga50": [-2.04, -1.77, -1.17], "Ga54": [1.06, -2.48, -1.22], "N61": [-2.93, 1.34, 0.75], "N66": [3.32, -0.24, 0.76], "Ga46": [-2.91, 1.34, -1.22], "N35": [2.03, 1.51, -2.32], "N98": [-0.22, -1.23, 3.28], "Al51": [3.42, -0.4, -1.08], "N63": [-0.68, 3.59, 0.73], "N67": [2.4, 2.84, 0.68], "N95": [1.92, 1.08, 3.26], "N42": [2.88, -2.01, -1.81], "N92": [-1.18, 1.86, 3.37], "Ga52": [2.48, 3.14, -1.23], "Al20": [1.97, 1.18, -4.24], "N39": [4.99, 0.31, -1.79]}}, "change of HSE06's formation energy in a cell of twice the area, eV": 0.0, "higher_forms_without_the_electronic_search": {"HSE06": [{"eV_higher": 0.05, "net_spin_moment_mu_B": 2, "new_bonds_angstrom": {"N35–N62": 1.27, "Al47–O286": 1.86, "Ga52–N62": 2.0, "Ga77–O286": 2.09, "Ga80–O286": 2.17, "Al83–O286": 1.91}, "broken_bonds_angstrom": {"N35–Al47": 2.66, "N35–Ga52": 2.69, "N62–Ga77": 4.12, "N62–Ga80": 2.85, "N62–Al83": 4.29}}], "r²SCAN": [{"eV_higher": 0.06, "net_spin_moment_mu_B": 2, "new_bonds_angstrom": {"N35–N62": 1.28, "Al47–O286": 1.86, "Ga52–N62": 1.99, "Ga77–O286": 2.09, "Ga80–O286": 2.17, "Al83–O286": 1.91}, "broken_bonds_angstrom": {"N35–Al47": 2.66, "N35–Ga52": 2.68, "N62–Ga77": 4.11, "N62–Ga80": 2.85, "N62–Al83": 4.29}}, {"eV_higher": 0.18, "net_spin_moment_mu_B": 2, "new_bonds_angstrom": {"N35–N62": 1.28, "Al47–O286": 1.89, "Al51–N62": 1.9, "Ga52–N62": 1.99, "Ga77–O286": 2.16, "Ga80–O286": 2.16, "Al83–O286": 1.94}, "broken_bonds_angstrom": {"N35–Al51": 2.72, "N35–Ga52": 2.69, "Al47–N62": 2.6, "N62–Ga77": 4.75, "N62–Ga80": 2.89, "N62–Al83": 4.61}}, {"eV_higher": 0.68, "net_spin_moment_mu_B": 0, "new_bonds_angstrom": {"N35–N62": 1.27, "Al47–O286": 1.94, "Al51–N62": 1.88, "Ga77–O286": 2.06, "Ga80–O286": 2.13, "Al83–O286": 1.91}, "broken_bonds_angstrom": {"N35–Al51": 2.89, "N35–Ga52": 2.57, "N62–Ga77": 4.46, "N62–Ga80": 2.78, "N62–Al83": 4.09}}, {"eV_higher": 0.88, "net_spin_moment_mu_B": 0, "new_bonds_angstrom": {"N35–N62": 1.27, "Al47–O286": 1.87, "Al51–N62": 2.0, "Ga77–O286": 2.06, "Ga80–O286": 2.19, "Al83–O286": 1.9}, "broken_bonds_angstrom": {"N35–Al47": 2.84, "N35–Ga52": 2.51, "N62–Ga77": 4.21, "N62–Ga80": 2.73, "N62–Al83": 3.94}}, {"eV_higher": 2.37, "net_spin_moment_mu_B": 0, "new_bonds_angstrom": {"Al47–O286": 1.84, "N62–O286": 1.38, "Al83–O286": 1.86}, "broken_bonds_angstrom": {"Al47–N62": 2.71, "N62–Al83": 2.56}}, {"eV_higher": 2.41, "net_spin_moment_mu_B": 0, "new_bonds_angstrom": {"Al47–O286": 1.84, "N62–O286": 1.38, "Ga77–O286": 1.96}, "broken_bonds_angstrom": {"N7–Al202": 2.76, "Al47–N62": 2.58, "N62–Ga77": 2.76}}, {"eV_higher": 2.46, "net_spin_moment_mu_B": 0, "new_bonds_angstrom": {"Al47–O286": 1.86, "N62–O286": 1.36, "Ga77–O286": 1.99}, "broken_bonds_angstrom": {"Al47–N62": 2.65, "N62–Ga77": 2.73}}, {"eV_higher": 2.64, "net_spin_moment_mu_B": 0, "new_bonds_angstrom": {"Ga46–O286": 2.0, "N61–O286": 1.33, "Ga76–O286": 2.0}, "broken_bonds_angstrom": {"Ga46–N61": 2.78, "N61–Ga76": 2.7}}]}}, {"charge": "+1", "formation_energy_eV": {"HSE06": -0.28, "HISS": -0.89, "r²SCAN": 0.15}, "in_HSE06": {"net_spin_moment_mu_B": 1, "atoms": [{"atom": "O286", "bonds_angstrom": {"Al83": 1.904, "Al47": 1.977, "Ga77": 2.027, "Ga80": 2.132}, "bond_angles_degrees": [103.2, 107.6, 109.4, 109.9, 112.4, 113.8], "iao_charge": -0.77}, {"atom": "N62", "bonds_angstrom": {"N35": 1.373, "Al51": 1.805, "Al47": 1.862}, "bond_angles_degrees": [74.6, 130.2, 149.1], "iao_charge": -0.52, "iao_charge_in_the_clean_stack": -0.96}, {"atom": "N35", "bonds_angstrom": {"N62": 1.373, "Al20": 1.886, "Ga52": 1.979, "Al47": 1.999}, "bond_angles_degrees": [63.9, 96.6, 113.9, 120.8, 122.2, 122.9], "iao_charge": -0.62, "iao_charge_in_the_clean_stack": -1.01}, {"atom": "Al51", "bonds_angstrom": {"N62": 1.805, "N39": 1.854, "N42": 1.866, "N66": 1.877}, "bond_angles_degrees": [91.1, 98.5, 114.1, 116.0, 116.3, 117.4], "iao_charge": 1.1, "iao_charge_in_the_clean_stack": 1.08}, {"atom": "Ga77", "bonds_angstrom": {"N61": 1.917, "N63": 1.92, "N92": 1.934, "O286": 2.027}, "bond_angles_degrees": [104.8, 107.3, 108.1, 111.8, 112.2, 112.2], "iao_charge": 0.9, "iao_charge_in_the_clean_stack": 0.85}, {"atom": "Ga80", "bonds_angstrom": {"N67": 1.928, "N66": 1.935, "N95": 1.945, "O286": 2.132}, "bond_angles_degrees": [101.4, 107.9, 107.9, 109.0, 113.8, 115.8], "iao_charge": 0.91, "iao_charge_in_the_clean_stack": 0.85}, {"atom": "Al83", "bonds_angstrom": {"N65": 1.865, "N98": 1.875, "N69": 1.879, "O286": 1.904}, "bond_angles_degrees": [105.9, 109.3, 109.6, 109.8, 110.5, 111.7], "iao_charge": 1.13, "iao_charge_in_the_clean_stack": 1.08}], "new_bonds_angstrom": {"N35–N62": 1.37, "Al47–O286": 1.98, "Al51–N62": 1.81, "Ga77–O286": 2.03, "Ga80–O286": 2.13, "Al83–O286": 1.9}, "broken_bonds_angstrom": {"N35–Al51": 2.89, "N62–Ga77": 4.41, "N62–Ga80": 2.61, "N62–Al83": 3.9}, "largest_move_of_a_host_atom_angstrom": {"within 5 Å": 2.67, "beyond": 0.24}, "hirshfeld_spins": {"N62": 0.5, "N35": 0.23}, "hyperfine_couplings_MHz": [{"atom": "Ga52", "isotope": "Ga-69", "isotropic": 142.8, "principal_values": [123.1, 125.2, 180.0]}, {"atom": "N62", "isotope": "N-14", "isotropic": 23.0, "principal_values": [-8.4, -7.5, 84.8]}, {"atom": "Al20", "isotope": "Al-27", "isotropic": 38.0, "principal_values": [32.3, 32.8, 49.0]}, {"atom": "N35", "isotope": "N-14", "isotropic": 5.9, "principal_values": [-7.9, -7.3, 33.0]}], "localised_orbitals": [{"eV": -0.04, "spin": "up", "filling": 1.0, "share_on_the_near_atoms": 0.39, "largest_shares": {"N62": 0.35, "N35": 0.25, "N36": 0.06}}, {"eV": 0.13, "spin": "up", "filling": 1.0, "share_on_the_near_atoms": 0.38, "largest_shares": {"N35": 0.38, "N62": 0.25}}, {"eV": 0.33, "spin": "down", "filling": 1.0, "share_on_the_near_atoms": 0.4, "largest_shares": {"N35": 0.38, "N62": 0.27}}, {"eV": 2.71, "spin": "down", "filling": 0.0, "share_on_the_near_atoms": 0.54, "largest_shares": {"N62": 0.46, "N35": 0.2}}], "included_correction_for_periodic_images_eV": 0.12, "near_atoms_angstrom": {"O286": [0.07, 0.51, 0.74], "Al47": [0.12, 0.59, -1.24], "Al83": [-0.26, -1.24, 1.39], "N38": [-0.26, -1.14, -1.85], "N62": [1.98, 0.53, -1.27], "Ga80": [2.06, 1.04, 1.29], "Ga77": [-1.23, 1.9, 1.43], "N65": [-1.96, -1.71, 0.78], "N69": [1.06, -2.42, 0.74], "N32": [-1.16, 1.82, -1.82], "Ga50": [-1.99, -1.72, -1.18], "Ga54": [1.08, -2.43, -1.22], "N35": [1.63, 1.46, -2.21], "N61": [-2.94, 1.35, 0.76], "Ga46": [-2.93, 1.34, -1.21], "N66": [3.39, -0.28, 0.8], "N98": [-0.22, -1.23, 3.26], "Al51": [3.5, -0.42, -1.07], "N63": [-0.69, 3.6, 0.73], "N67": [2.39, 2.84, 0.67], "N95": [1.93, 1.07, 3.23], "N42": [2.92, -2.04, -1.8], "N92": [-1.17, 1.86, 3.37], "Ga52": [2.39, 3.03, -1.29], "Al20": [1.92, 1.19, -4.06], "N39": [5.05, 0.29, -1.78]}}, "change of HSE06's formation energy in a cell of twice the area, eV": -0.02, "higher_forms_without_the_electronic_search": {"r²SCAN": [{"eV_higher": 0.15, "net_spin_moment_mu_B": 1, "new_bonds_angstrom": {"N35–N62": 1.39, "Al47–O286": 1.89, "Al51–N62": 1.88, "Ga77–O286": 2.02, "Ga80–O286": 2.23, "Al83–O286": 1.87}, "broken_bonds_angstrom": {"N35–Al47": 2.85, "N62–Ga77": 4.16, "N62–Ga80": 2.61, "N62–Al83": 3.77}}, {"eV_higher": 0.59, "net_spin_moment_mu_B": 1, "new_bonds_angstrom": {"Al47–O286": 1.85, "N62–O286": 1.37, "Al83–O286": 1.87}, "broken_bonds_angstrom": {"Al47–N62": 2.7, "N62–Al83": 2.59}}, {"eV_higher": 0.65, "net_spin_moment_mu_B": 1, "new_bonds_angstrom": {"Al47–O286": 1.84, "N62–O286": 1.37, "Ga77–O286": 2.0}, "broken_bonds_angstrom": {"Al47–N62": 2.67, "N62–Ga77": 2.7}}, {"eV_higher": 0.87, "net_spin_moment_mu_B": 1, "new_bonds_angstrom": {"Ga46–O286": 1.94, "N61–O286": 1.36, "Ga76–O286": 1.95}, "broken_bonds_angstrom": {"Ga46–N61": 2.74, "N61–Ga76": 2.69}}, {"eV_higher": 0.92, "net_spin_moment_mu_B": 1, "new_bonds_angstrom": {"N65–O286": 1.36, "Ga76–O286": 1.96, "Al83–O286": 1.83}, "broken_bonds_angstrom": {"N65–Ga76": 2.71, "N65–Al83": 2.61}}, {"eV_higher": 1.28, "net_spin_moment_mu_B": 1, "new_bonds_angstrom": {"N65–O286": 1.37, "Ga76–O286": 1.87, "Al83–O286": 1.92}, "broken_bonds_angstrom": {"N65–Ga76": 2.97}}]}}, {"charge": "0", "formation_energy_eV": {"HSE06": 0.99, "HISS": 0.82, "r²SCAN": 0.91}, "in_HSE06": {"net_spin_moment_mu_B": 0, "atoms": [{"atom": "O286", "bonds_angstrom": {"N62": 1.437, "Al47": 1.738, "Al83": 1.874}, "bond_angles_degrees": [71.4, 131.5, 156.7], "iao_charge": -0.57}, {"atom": "Al47", "bonds_angstrom": {"O286": 1.738, "N32": 1.868, "N35": 1.871, "N38": 1.878}, "bond_angles_degrees": [83.5, 106.8, 110.9, 115.0, 117.4, 117.8], "iao_charge": 1.13, "iao_charge_in_the_clean_stack": 1.07}, {"atom": "N62", "bonds_angstrom": {"O286": 1.437, "Ga80": 1.911, "Ga77": 1.914, "Al83": 1.965}, "bond_angles_degrees": [64.7, 109.2, 110.0, 116.3, 117.3, 123.0], "iao_charge": -0.57, "iao_charge_in_the_clean_stack": -0.96}], "new_bonds_angstrom": {"Al47–O286": 1.74, "N62–O286": 1.44, "Al83–O286": 1.87}, "broken_bonds_angstrom": {"Al47–N62": 2.9}, "largest_move_of_a_host_atom_angstrom": {"within 5 Å": 0.57, "beyond": 0.08}, "included_correction_for_periodic_images_eV": 0.0, "near_atoms_angstrom": {"O286": [0.0, 0.0, 0.0], "N62": [0.2, 0.69, 1.24], "Al47": [0.19, 0.52, -1.65], "Al83": [-0.25, -1.22, 1.4], "N38": [-0.27, -1.26, -2.04], "N65": [-1.98, -1.71, 0.78], "Ga77": [-1.21, 1.95, 1.5], "Ga80": [2.05, 1.14, 1.45], "N69": [1.04, -2.45, 0.74], "Ga50": [-1.97, -1.71, -1.18], "N32": [-1.1, 1.83, -1.95], "Ga54": [1.05, -2.45, -1.23], "N35": [1.96, 1.05, -1.98], "N61": [-2.91, 1.38, 0.75], "N66": [3.27, -0.16, 0.68], "Ga46": [-2.85, 1.34, -1.22], "Al51": [3.25, -0.17, -1.24]}}, "change of HSE06's formation energy in a cell of twice the area, eV": -0.01, "higher_forms_without_the_electronic_search": {"r²SCAN": [{"eV_higher": 0.31, "net_spin_moment_mu_B": 0, "new_bonds_angstrom": {"N62–O286": 1.47, "Ga77–O286": 1.82, "Al83–O286": 1.84}, "broken_bonds_angstrom": {"N62–Ga77": 2.95}}, {"eV_higher": 0.34, "net_spin_moment_mu_B": 0, "new_bonds_angstrom": {"Al47–O286": 1.72, "N62–O286": 1.46, "Ga77–O286": 2.04}, "broken_bonds_angstrom": {"Al47–N62": 2.92}}, {"eV_higher": 0.44, "net_spin_moment_mu_B": 0, "new_bonds_angstrom": {"N35–N62": 1.53, "Al47–O286": 2.0, "Al51–N62": 1.78, "Ga77–O286": 1.95, "Ga80–O286": 2.24, "Al83–O286": 1.86}, "broken_bonds_angstrom": {"N35–Al51": 2.84, "N62–Ga77": 4.21, "N62–Al83": 3.71}}, {"eV_higher": 0.51, "net_spin_moment_mu_B": 0, "new_bonds_angstrom": {"N65–O286": 1.46, "Ga76–O286": 1.82, "Al83–O286": 1.85}, "broken_bonds_angstrom": {"N65–Ga76": 2.95}}, {"eV_higher": 0.86, "net_spin_moment_mu_B": 0, "new_bonds_angstrom": {"N65–O286": 1.47, "Ga76–O286": 2.12, "Al83–O286": 1.71}, "broken_bonds_angstrom": {"N65–Al83": 2.89}}]}}], "to_add_to_HSE06's_formation_energies_eV": {"with O from amorphous Al₂O₃ that is in equilibrium with the element Al": 5.0}, "agreement_of_the_functionals": {"formation_energies_of_one_sign": "2 of 3"}, "run_times": ["r²SCAN relaxation in our DFT code, 11 runs (285 to 286 atoms): 55 to 440 s each on 16 vCPUs (AMD EPYC, Intel Xeon, Intel Xeon 6975P-C, Intel Xeon Platinum 8488C).", "search of the defect's forms with the learned potential PET-MAD, 2 runs (286 atoms): 479 to 507 s each on 16 vCPUs (AMD EPYC, Intel Xeon).", "r²SCAN single point with a search for lower states in our DFT code (285 atoms): 111 s on 16 vCPUs (AMD EPYC).", "r²SCAN rough single points on the proposed forms in our DFT code, 8 runs (286 atoms): 80 to 272 s each on 16 vCPUs (AMD EPYC, AMD EPYC 9755, Intel Xeon, Intel Xeon Platinum 8375C).", "r²SCAN relaxation in our DFT code, 25 runs (285 to 286 atoms): 10 to 21 s each on one H100.", "relaxations with a learned potential, and not DFT, 6 runs (286 atoms): 6 to 13 s each on one shared H100.", "r²SCAN single point with a search for lower states in our DFT code, 3 runs (286 atoms): 12 to 26 s each on one H100.", "HSE06 relaxation in our DFT code (285 atoms): 322 s on 16 vCPUs (AMD EPYC).", "HSE06 single point with a search for lower states in our DFT code (285 atoms): 36 s on one H200.", "HSE06 relaxation in our DFT code, 7 runs (286 to 571 atoms): 17 to 89 s each on one H100.", "HSE06 single point with a search for lower states in our DFT code, 6 runs (286 atoms): 36 to 113 s each on one H100.", "HISS single point with a search for lower states in our DFT code, 3 runs (286 atoms): 52 to 100 s each on one H100.", "HISS single point with a search for lower states in our DFT code (285 atoms): 59 s on one H200.", "TASK single point with a search for lower states in our DFT code, 3 runs (286 atoms): 13 to 29 s each on one H100.", "TASK single point with a search for lower states in our DFT code (285 atoms): 141 s on 16 vCPUs (AMD EPYC).", "HSE06 relaxation in our DFT code (570 atoms): 31 s on one H200."]}